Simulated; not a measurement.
{"formula": "Ca2Ni3O8", "space_group": "C2/m", "property": "lattice thermal conductivity", "of": {"temperature_K": 600}, "method": {"name": "the phonons' Boltzmann equation with three-phonon, four-phonon and isotope scattering, and wave-like tunnelling between branches, on forces from r²SCAN+U", "program": "The DFT code, phono3py 4.13 and FourPhonon 1.3, with our own scripts for the force constants", "known_error": "In our test of r²SCAN near 300 K on 44 crystals that are bonded in three dimensions, it lay typically 13% above single crystals' measured values and 50% above polycrystals', and one in ten was off by a factor of 2."}, "notes": ["The crystal is taken as perfectly ordered, and any mixing of its elements on one kind of site, as in a solid solution, would usually lower the conductivity, and greatly if their masses differ widely.", "The conductivity is a mean over directions, for the perfect lattice as it is at 0 K, whether or not that survives to this temperature.", "The force constants were fitted to the forces in 108 randomly displaced supercells, with Born charges found by perturbation theory with r²SCAN+U.", "The strongest bonds set the cubic forces' share, which says little of a loosely held atom.", "The carriers' medians are weighted by the heat that each mode carries, and that of the free path needn't be the product of the other two. These medians follow whichever modes still carry the heat, so more scattering can raise them.", "Branches are counted from the lowest at each wavevector.", "The phonons' mesh has 630 wavevectors, and a listed mode's share of the heat is that of all its equivalent wavevectors together. The modes nearest Γ also stand for the longer waves that the mesh misses, so their shares, and those of the lowest frequencies, depend on the mesh.", "Tunnelling between branches is in the conductivity, and is left out of the shares of the heat and of the medians.", "The grains' walls are taken to scatter every phonon. The values by axis within one grain have the bulk crystal's tunnelling.", "An element's sites are numbered in the order in which the structure lists them.", "Wavevectors q are in the reciprocal axes of the conventional cell.", "The remaining notes are on the crystal's structure and ground state.", "In a compound of low-spin Fe, Co or Ni without moments, the gap in r²SCAN+U can be too wide as well as too narrow."], "caution": "The crystal's structure or ground state is in some doubt; see the notes after the results.", "values": {"conductivity_W_per_m_K": 9.1, "conductivity_by_axis_W_per_m_K": {"a": 6.9, "b": 9.8, "c": 11}, "principal_conductivities_W_per_m_K": [6.7, 9.8, 11], "isotopically_pure_conductivity_W_per_m_K": 9.2, "conductivity_in_100_nm_grains_W_per_m_K": 6.5, "conductivity_by_axis_within_one_100_nm_grain_W_per_m_K": {"a": 4.8, "b": 7.2, "c": 7.7}, "frequency_below_which_heat_is_carried_in_100_nm_grains_cm-1": {"50%": 114, "90%": 275}, "percent_of_heat_by_the_lowest_three_branches_in_100_nm_grains": 69, "lattice_thermal_diffusivity_mm2_per_s": 2.7, "isochoric_heat_capacity_MJ_per_m3_K": 3.42, "heat_carriers": {"median_free_path_nm": 28, "median_speed_km_per_s": 3.8, "median_lifetime_ps": 6.0, "percent_of_heat_capacity_that_carries_half_the_heat": 1.0}, "frequency_below_which_heat_is_carried_cm-1": {"50%": 90, "90%": 241}, "percent_of_heat_by_frequency_cm-1": {"0 to 50": 19, "50 to 100": 36, "100 to 150": 21, "150 to 200": 10, "200 to 250": 5, "250 to 300": 3, "300 to 350": 1, "over 350": 5}, "percent_of_heat_by_branch": {"1": 21, "2": 28, "3": 29, "4": 5, "5": 3, "6": 1, "7 to 39": 13}, "modes_that_carry_the_most_heat": [{"branch": 3, "at": "q = (0, 1/7, 0)", "equivalent_wavevectors": 2, "frequency_cm-1": 61, "speed_km_per_s": 7.1, "lifetime_ps": 24, "percent_of_heat": 2.7}, {"branch": 3, "at": "q = (1/5, 0, 0)", "equivalent_wavevectors": 2, "frequency_cm-1": 46, "speed_km_per_s": 7.0, "lifetime_ps": 33, "percent_of_heat": 2.5}, {"branch": 3, "at": "q = (0, 1/7, 1/9)", "equivalent_wavevectors": 4, "frequency_cm-1": 87, "speed_km_per_s": 7.3, "lifetime_ps": 12, "percent_of_heat": 2.2}, {"branch": 3, "at": "q = (1/5, 1/7, −1/9)", "equivalent_wavevectors": 4, "frequency_cm-1": 85, "speed_km_per_s": 7.0, "lifetime_ps": 12, "percent_of_heat": 2.0}, {"branch": 3, "at": "q = (1/5, 1/7, 0)", "equivalent_wavevectors": 4, "frequency_cm-1": 71, "speed_km_per_s": 6.8, "lifetime_ps": 12, "percent_of_heat": 2.0}, {"branch": 3, "at": "q = (0, 0, 1/9)", "equivalent_wavevectors": 2, "frequency_cm-1": 60, "speed_km_per_s": 7.3, "lifetime_ps": 19, "percent_of_heat": 2.0}, {"branch": 1, "at": "q = (1/5, 1/7, 0)", "equivalent_wavevectors": 4, "frequency_cm-1": 41, "speed_km_per_s": 4.2, "lifetime_ps": 29, "percent_of_heat": 1.8}, {"branch": 3, "at": "q = (1/5, 0, −1/9)", "equivalent_wavevectors": 2, "frequency_cm-1": 65, "speed_km_per_s": 7.5, "lifetime_ps": 15, "percent_of_heat": 1.6}], "heat_capacity_weighted_anharmonic_linewidth_percent_of_frequency": 1.5, "cubic_forces_at_classical_thermal_displacements_percent_of_harmonic": 19, "four_phonon_percent_of_heat_carrying_phonons_scattering": 6, "tunnelling_percent_of_conductivity": 5}, "structure": {"cell": {"a": 10.895, "b": 5.728, "c": 4.875, "beta": 109.3}, "sites": [["Ca", "4i", 0.2767, 0, 0.8336], ["Ni", "2a", 0, 0, 0], ["Ni", "4h", 0, 0.2528, 0.5], ["O", "4i", 0.0944, 0, 0.3994], ["O", "4i", 0.3989, 0, 0.5386], ["O", "8j", 0.0987, 0.2231, 0.8891]], "relaxed_in": "r²SCAN+U (U = 2.4 eV on Ni)", "starting_structure": "a calculated one from the Materials Project"}, "ground_state": {"method": "r²SCAN+U", "program": "dft", "energy_above_hull_meV_per_atom": 29, "magnetic_order": "none"}, "notes_on_the_results": {"notes": ["The direction of the lowest principal value lies 7° from the normal to b and c.", "The conductivity would be 6% higher without four-phonon scattering, and 1% lower in the relaxation-time approximation.", "Our own correction for the longest sound waves, which phono3py's mesh samples poorly, gives 12% of the conductivity.", "Tunnelling isn't calculated again for the mean values without four-phonon scattering, with one isotope of each element and in grains, but is held at 0.43 W/(m K).", "By the fitted force constants, the lowest optical mode at Γ is 200 cm⁻¹, moving the atoms mostly along b, with 63% of its kinetic energy on Ca, 23% on Ni (23% on Ni2) and 15% on O; and the lowest mode of the waves that double the cell, at the zone-boundary point q = (1, 0, 0), is 76 cm⁻¹, moving the atoms mostly along b, with 59% of its kinetic energy on Ni (42% on Ni2 and 16% on Ni1) and 38% on O (13% on O3 and 13% on O2).", "A separate calculation of its harmonic spectrum, by frozen waves, found no imaginary mode at its own wavevectors.", "The remaining notes are on the crystal's structure and ground state.", "Learned potentials relaxed some other structures of this formula and put them higher, and DFT didn't calculate them, so one may still be lower."]}, "run_times": {"this_property": ["Drawing of randomly displaced supercells: 2 s on 4 vCPUs (Intel Xeon).", "r²SCAN+U single point, 104 runs: from 9 s (39 atoms, 18 k-points) to 32 s (65 atoms, 3×3×3 k-mesh) on 16 vCPUs (AMD EPYC), summing to 27 min.", "r²SCAN+U single point, 8 runs: from 24 s (52 atoms, 9 k-points) to 31 s (39 atoms, 16 k-points) on 4 vCPUs (AMD EPYC), summing to 3.7 min.", "r²SCAN+U DFPT permittivity and Born charges with their ground state (13 atoms, 189 k-points, 320-point k-mesh for the field's response in a reduced basis): 4.8 min on 16 vCPUs (AMD EPYC).", "phono3py and FourPhonon, phonon Boltzmann transport with three-phonon scattering and randomly sampled four-phonon processes, after a fit of force constants to given forces (13 atoms, 630 three-phonon q-points): 5.0 min on 16 vCPUs (AMD EPYC).", "Together these used 10 vCPU-hours."]}}